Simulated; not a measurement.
{"material": "amorphous Si₀.₈Ta₀.₂O₁.₈N₀.₂ on 4H-SiC", "family": "amorphous insulators on GaN and silicon carbide", "design": {"channel": "4H-SiC", "host": "Si", "guest": "Ta", "share": 0.2, "nitrogen": 0.1}, "what": "one periodic stack of amorphous Si₀.₈Ta₀.₂O₁.₈N₀.₂ and 4H-SiC(0001), with two interfaces", "formula": "Ta7C120H24N9O72Si148", "method": "Quenched from the melt with the learned potential PET-MAD, and partly relaxed in r²SCAN with the channel's inner planes held. The barriers use this stack's line-up, HSE06 edges for the channel, and dielectric-dependent PBE0 edges for the vibrating glass. The channel is two mirrored halves, whose backs are capped with hydrogen and face each other across a gap.", "check_against_measurements": {"summary": "Barriers for holes were compared with 18 photoemission values from three groups, mostly of simple oxides on GaN. A change of insulator within one group's values was 0.63 eV off, against 1.03 eV for predicting no change, but among the metal oxides alone it was hardly better than predicting no change. Barriers for electrons failed the same check (1.6 eV off, no better than no change), and oxynitrides, the interface's own dipole and the other properties are unchecked.", "properties": {"barrier for holes": {"bar": "missed, with an error in a change of 0.63 eV, where 0.5 was allowed and predicting no change gives 1.03", "least_change_taken_as_resolved": "0.65 eV"}}, "failed": {"barrier for electrons": "an error in a change of 1.63 eV, against a bar of 0.50 and 1.60 for predicting no change"}}, "known_limit": "Against 12 measured cases on GaN and SiC, ten of this method's conduction edges were within about 0.8 eV, as often high as low. MgO's was about 3 eV too low, and that of an oxide of Al and Ti 1.5 eV too high. So a change in the barrier for electrons between insulators was no better than predicting none.", "caveats": ["By our own rule, a cell is partly crystallised if its cations' strongest Bragg peak is over half a perfect crystal's. Glassy ones have 0.15 to 0.4 of it, and some lie between.", "The hybrid's gaps of these glasses can miss those of real films by about 2 eV either way. Silica's is 9.9 eV against a measured 8.9 (Afanas'ev and Stesmans, 2000), and MgO's barriers on GaN are 2.3 eV for holes and 0.1 for electrons, against a measured 1.2 and 2.8 (Supardan and colleagues, 2019)."], "against_photoemission": "This very pair wasn't compared. In the check's SiO₂ on 4H-SiC, the insulator's conduction edge over the channel's valence edge is 0.13 eV above one group's measured value, and the barrier for holes is 0.88 eV above one group's measured value. Nitrogen moves the valence edge, and this design may miss by another amount.", "quench_ps": 13.8, "partly_crystallised": false, "strongest_bragg_peak_of_the_cations": 0.219, "barriers_ev": {"electrons": 1.766, "holes": 2.51}, "r2scan_gap_at_one_k_point_ev": 2.483, "largest_force_left_ev_angstrom": 0.257, "structure_from_learned_potential": {"lattice_angstrom": [[9.228, 5.328, 0.0], [-9.228, 5.328, 0.0], [0.0, 0.0, 45.111]], "sites_fractional": [["Si", 0.9984, 0.5097, 0.6065], ["Si", 0.1638, 0.8329, 0.6059], ["Si", 0.0004, 0.0009, 0.6086], ["Si", 0.1611, 0.3393, 0.6086], ["Si", 0.3391, 0.673, 0.6054], ["Si", 0.3308, 0.1664, 0.6063], ["Si", 0.4874, 0.4875, 0.6079], ["Si", 0.6599, 0.8425, 0.6061], ["Si", 0.4953, 0.002, 0.606], ["Si", 0.6611, 0.3387, 0.6087], ["Si", 0.8216, 0.6714, 0.6094], ["Si", 0.8364, 0.1741, 0.6095], ["C", 0.1682, 0.6693, 0.5925], ["C", 0.3284, 0.0013, 0.5922], ["C", 0.1648, 0.1708, 0.595], ["C", 0.329, 0.4996, 0.5937], ["C", 0.4977, 0.8401, 0.5907], ["C", 0.496, 0.33, 0.5921], ["C", 0.655, 0.6664, 0.5951], ["C", 0.835, 0.0051, 0.5946], ["C", 0.667, 0.171, 0.5957], ["C", 0.8277, 0.5054, 0.5947], ["C", 0.994, 0.8321, 0.5942], ["C", 0.9969, 0.3394, 0.5937], ["Si", 0.1671, 0.667, 0.5511], ["Si", 0.3325, 0.0002, 0.551], ["Si", 0.1664, 0.1676, 0.5521], ["Si", 0.3324, 0.4994, 0.5518], ["Si", 0.4996, 0.8345, 0.5503], ["Si", 0.4994, 0.3324, 0.5511], ["Si", 0.6643, 0.6661, 0.5523], ["Si", 0.8341, 0.0013, 0.5522], ["Si", 0.6673, 0.1678, 0.5525], ["Si", 0.8319, 0.5011, 0.5522], ["Si", 0.9983, 0.8327, 0.552], ["Si", 0.9994, 0.3344, 0.5519], ["C", 0.1667, 0.5, 0.5378], ["C", 0.3333, 0.8333, 0.5378], ["C", 0.1667, 1.0, 0.5378], ["C", 0.3333, 0.3333, 0.5378], ["C", 0.5, 0.6667, 0.5378], ["C", 0.5, 0.1667, 0.5378], ["C", 0.6667, 0.5, 0.5378], ["C", 0.8333, 0.8333, 0.5378], ["C", 0.6667, 1.0, 0.5378], ["C", 0.8333, 0.3333, 0.5378], ["C", 0.0, 0.6667, 0.5378], ["C", 0.0, 0.1667, 0.5378], ["Si", 0.1667, 0.5, 0.4959], ["Si", 0.3333, 0.8333, 0.4959], ["Si", 0.1667, 1.0, 0.4959], ["Si", 0.3333, 0.3333, 0.4959], ["Si", 0.5, 0.6667, 0.4959], ["Si", 0.5, 0.1667, 0.4959], ["Si", 0.6667, 0.5, 0.4959], ["Si", 0.8333, 0.8333, 0.4959], ["Si", 0.6667, 1.0, 0.4959], ["Si", 0.8333, 0.3333, 0.4959], ["Si", 0.0, 0.6667, 0.4959], ["Si", 0.0, 0.1667, 0.4959], ["C", 0.1667, 0.6667, 0.4819], ["C", 0.3333, 0.0, 0.4819], ["C", 0.1667, 0.1667, 0.4819], ["C", 0.3333, 0.5, 0.4819], ["C", 0.5, 0.8333, 0.4819], ["C", 0.5, 0.3333, 0.4819], ["C", 0.6667, 0.6667, 0.4819], ["C", 0.8333, 0.0, 0.4819], ["C", 0.6667, 0.1667, 0.4819], ["C", 0.8333, 0.5, 0.4819], ["C", 0.0, 0.8333, 0.4819], ["C", 0.0, 0.3333, 0.4819], ["Si", 0.1667, 0.6667, 0.44], ["Si", 0.3333, 0.0, 0.44], ["Si", 0.1667, 0.1667, 0.44], ["Si", 0.3333, 0.5, 0.44], ["Si", 0.5, 0.8333, 0.44], ["Si", 0.5, 0.3333, 0.44], ["Si", 0.6667, 0.6667, 0.44], ["Si", 0.8333, 0.0, 0.44], ["Si", 0.6667, 0.1667, 0.44], ["Si", 0.8333, 0.5, 0.44], ["Si", 0.0, 0.8333, 0.44], ["Si", 0.0, 0.3333, 0.44], ["C", 1.0, 0.5, 0.4262], ["C", 0.1667, 0.8333, 0.4262], ["C", 0.0, 0.0, 0.4262], ["C", 0.1667, 0.3333, 0.4262], ["C", 0.3333, 0.6667, 0.4262], ["C", 0.3333, 0.1667, 0.4262], ["C", 0.5, 0.5, 0.4262], ["C", 0.6667, 0.8333, 0.4262], ["C", 0.5, 1.0, 0.4262], ["C", 0.6667, 0.3333, 0.4262], ["C", 0.8333, 0.6667, 0.4262], ["C", 0.8333, 0.1667, 0.4262], ["Si", 1.0, 0.5, 0.3842], ["Si", 0.1667, 0.8333, 0.3842], ["Si", 0.0, 0.0, 0.3842], ["Si", 0.1667, 0.3333, 0.3842], ["Si", 0.3333, 0.6667, 0.3842], ["Si", 0.3333, 0.1667, 0.3842], ["Si", 0.5, 0.5, 0.3842], ["Si", 0.6667, 0.8333, 0.3842], ["Si", 0.5, 1.0, 0.3842], ["Si", 0.6667, 0.3333, 0.3842], ["Si", 0.8333, 0.6667, 0.3842], ["Si", 0.8333, 0.1667, 0.3842], ["C", 0.1667, 0.6667, 0.3702], ["C", 0.3333, 0.0, 0.3702], ["C", 0.1667, 0.1667, 0.3702], ["C", 0.3333, 0.5, 0.3702], ["C", 0.5, 0.8333, 0.3702], ["C", 0.5, 0.3333, 0.3702], ["C", 0.6667, 0.6667, 0.3702], ["C", 0.8333, 0.0, 0.3702], ["C", 0.6667, 0.1667, 0.3702], ["C", 0.8333, 0.5, 0.3702], ["C", 0.0, 0.8333, 0.3702], ["C", 0.0, 0.3333, 0.3702], ["H", 0.1667, 0.6667, 0.3465], ["H", 0.3333, 0.0, 0.3465], ["H", 0.1667, 0.1667, 0.3465], ["H", 0.3333, 0.5, 0.3465], ["H", 0.5, 0.8333, 0.3465], ["H", 0.5, 0.3333, 0.3465], ["H", 0.6667, 0.6667, 0.3465], ["H", 0.8333, 0.0, 0.3465], ["H", 0.6667, 0.1667, 0.3465], ["H", 0.8333, 0.5, 0.3465], ["H", 0.0, 0.8333, 0.3465], ["H", 0.0, 0.3333, 0.3465], ["Si", 0.9963, 0.4967, 0.001], ["Si", 0.169, 0.8325, 0.9998], ["Si", 0.006, 0.0085, 0.9993], ["Si", 0.1729, 0.3461, 0.9997], ["Si", 0.3414, 0.6709, 0.0018], ["Si", 0.3363, 0.169, 0.0006], ["Si", 0.5034, 0.4987, 0.0007], ["Si", 0.6789, 0.844, 0.9985], ["Si", 0.5074, 0.0006, 0.999], ["Si", 0.6656, 0.3339, 0.9997], ["Si", 0.8413, 0.6724, 0.9966], ["Si", 0.84, 0.1696, 0.0014], ["C", 0.1677, 0.665, 0.0136], ["C", 0.3371, 1.0, 0.0125], ["C", 0.1716, 0.1747, 0.013], ["C", 0.34, 0.504, 0.0147], ["C", 0.5081, 0.8371, 0.0139], ["C", 0.5023, 0.3335, 0.0155], ["C", 0.6724, 0.6709, 0.0113], ["C", 0.8394, 0.0038, 0.015], ["C", 0.67, 0.1692, 0.0133], ["C", 0.8333, 0.5028, 0.013], ["C", 0.0047, 0.8382, 0.0128], ["C", 0.0038, 0.3374, 0.0153], ["Si", 0.1663, 0.666, 0.0558], ["Si", 0.3341, 0.9999, 0.0553], ["Si", 0.1672, 0.1682, 0.0554], ["Si", 0.3343, 0.5001, 0.0562], ["Si", 0.5021, 0.8344, 0.0558], ["Si", 0.5004, 0.3332, 0.0564], ["Si", 0.6683, 0.6679, 0.0547], ["Si", 0.8342, 0.0002, 0.0561], ["Si", 0.6668, 0.1671, 0.0555], ["Si", 0.833, 0.5007, 0.0554], ["Si", 0.0003, 0.834, 0.0551], ["Si", 0.0007, 0.3341, 0.0564], ["C", 0.1667, 0.5, 0.0696], ["C", 0.3333, 0.8333, 0.0696], ["C", 0.1667, 1.0, 0.0696], ["C", 0.3333, 0.3333, 0.0696], ["C", 0.5, 0.6667, 0.0696], ["C", 0.5, 0.1667, 0.0696], ["C", 0.6667, 0.5, 0.0696], ["C", 0.8333, 0.8333, 0.0696], ["C", 0.6667, 1.0, 0.0696], ["C", 0.8333, 0.3333, 0.0696], ["C", 0.0, 0.6667, 0.0696], ["C", 0.0, 0.1667, 0.0696], ["Si", 0.1667, 0.5, 0.1116], ["Si", 0.3333, 0.8333, 0.1116], ["Si", 0.1667, 1.0, 0.1116], ["Si", 0.3333, 0.3333, 0.1116], ["Si", 0.5, 0.6667, 0.1116], ["Si", 0.5, 0.1667, 0.1116], ["Si", 0.6667, 0.5, 0.1116], ["Si", 0.8333, 0.8333, 0.1116], ["Si", 0.6667, 1.0, 0.1116], ["Si", 0.8333, 0.3333, 0.1116], ["Si", 0.0, 0.6667, 0.1116], ["Si", 0.0, 0.1667, 0.1116], ["C", 0.1667, 0.6667, 0.1256], ["C", 0.3333, 0.0, 0.1256], ["C", 0.1667, 0.1667, 0.1256], ["C", 0.3333, 0.5, 0.1256], ["C", 0.5, 0.8333, 0.1256], ["C", 0.5, 0.3333, 0.1256], ["C", 0.6667, 0.6667, 0.1256], ["C", 0.8333, 0.0, 0.1256], ["C", 0.6667, 0.1667, 0.1256], ["C", 0.8333, 0.5, 0.1256], ["C", 0.0, 0.8333, 0.1256], ["C", 0.0, 0.3333, 0.1256], ["Si", 0.1667, 0.6667, 0.1675], ["Si", 0.3333, 0.0, 0.1675], ["Si", 0.1667, 0.1667, 0.1675], ["Si", 0.3333, 0.5, 0.1675], ["Si", 0.5, 0.8333, 0.1675], ["Si", 0.5, 0.3333, 0.1675], ["Si", 0.6667, 0.6667, 0.1675], ["Si", 0.8333, 0.0, 0.1675], ["Si", 0.6667, 0.1667, 0.1675], ["Si", 0.8333, 0.5, 0.1675], ["Si", 0.0, 0.8333, 0.1675], ["Si", 0.0, 0.3333, 0.1675], ["C", 1.0, 0.5, 0.1813], ["C", 0.1667, 0.8333, 0.1813], ["C", 0.0, 0.0, 0.1813], ["C", 0.1667, 0.3333, 0.1813], ["C", 0.3333, 0.6667, 0.1813], ["C", 0.3333, 0.1667, 0.1813], ["C", 0.5, 0.5, 0.1813], ["C", 0.6667, 0.8333, 0.1813], ["C", 0.5, 1.0, 0.1813], ["C", 0.6667, 0.3333, 0.1813], ["C", 0.8333, 0.6667, 0.1813], ["C", 0.8333, 0.1667, 0.1813], ["Si", 1.0, 0.5, 0.2233], ["Si", 0.1667, 0.8333, 0.2233], ["Si", 0.0, 0.0, 0.2233], ["Si", 0.1667, 0.3333, 0.2233], ["Si", 0.3333, 0.6667, 0.2233], ["Si", 0.3333, 0.1667, 0.2233], ["Si", 0.5, 0.5, 0.2233], ["Si", 0.6667, 0.8333, 0.2233], ["Si", 0.5, 1.0, 0.2233], ["Si", 0.6667, 0.3333, 0.2233], ["Si", 0.8333, 0.6667, 0.2233], ["Si", 0.8333, 0.1667, 0.2233], ["C", 0.1667, 0.6667, 0.2372], ["C", 0.3333, 0.0, 0.2372], ["C", 0.1667, 0.1667, 0.2372], ["C", 0.3333, 0.5, 0.2372], ["C", 0.5, 0.8333, 0.2372], ["C", 0.5, 0.3333, 0.2372], ["C", 0.6667, 0.6667, 0.2372], ["C", 0.8333, 0.0, 0.2372], ["C", 0.6667, 0.1667, 0.2372], ["C", 0.8333, 0.5, 0.2372], ["C", 0.0, 0.8333, 0.2372], ["C", 0.0, 0.3333, 0.2372], ["H", 0.1667, 0.6667, 0.261], ["H", 0.3333, 0.0, 0.261], ["H", 0.1667, 0.1667, 0.261], ["H", 0.3333, 0.5, 0.261], ["H", 0.5, 0.8333, 0.261], ["H", 0.5, 0.3333, 0.261], ["H", 0.6667, 0.6667, 0.261], ["H", 0.8333, 0.0, 0.261], ["H", 0.6667, 0.1667, 0.261], ["H", 0.8333, 0.5, 0.261], ["H", 0.0, 0.8333, 0.261], ["H", 0.0, 0.3333, 0.261], ["O", 0.5009, 0.8018, 0.918], ["Ta", 0.4028, 0.4061, 0.7361], ["Si", 0.0052, 0.2738, 0.668], ["Ta", 0.8624, 0.0226, 0.9355], ["Si", 0.385, 0.8807, 0.7153], ["O", 0.9981, 0.1363, 0.7676], ["O", 0.6377, 0.3295, 0.9633], ["O", 0.3748, 0.6898, 0.6405], ["O", 0.0128, 0.6606, 0.6939], ["O", 0.8656, 0.8666, 0.916], ["O", 0.1507, 0.5776, 0.924], ["O", 0.475, 0.398, 0.6959], ["O", 0.3646, 0.5326, 0.917], ["O", 0.5, 0.4128, 0.8615], ["O", 0.1621, 0.8076, 0.9637], ["Ta", 0.62, 0.6612, 0.7768], ["O", 0.7996, 0.6861, 0.6456], ["N", 0.5964, 0.4883, 0.7585], ["Si", 0.5142, 0.668, 0.9055], ["O", 0.7313, 0.08, 0.7753], ["O", 0.0346, 0.5207, 0.7513], ["O", 0.3935, 0.8412, 0.8667], ["O", 0.2342, 0.989, 0.7834], ["Si", 0.9973, 0.329, 0.9493], ["Si", 0.107, 0.6778, 0.664], ["O", 0.3416, 0.1488, 0.6448], ["O", 0.0218, 0.156, 0.6883], ["O", 0.6836, 0.1608, 0.8368], ["O", 0.8007, 0.8905, 0.6816], ["Si", 0.3897, 0.2919, 0.8849], ["Si", 0.5082, 0.7773, 0.6638], ["O", 0.6055, 0.6223, 0.818], ["O", 0.2158, 0.6305, 0.8292], ["Si", 0.9646, 0.6009, 0.7694], ["O", 0.1349, 0.173, 0.8182], ["N", 0.8656, 0.6744, 0.9589], ["Ta", 0.1478, 0.5377, 0.7167], ["N", 0.8638, 0.18, 0.9644], ["Si", 0.5528, 0.9641, 0.9295], ["O", 0.0171, 0.9994, 0.6445], ["Si", 0.8023, 0.6986, 0.9257], ["O", 0.3537, 0.6743, 0.9658], ["Si", 0.5136, 0.1884, 0.7198], ["O", 0.5209, 0.9905, 0.9632], ["O", 0.2753, 0.333, 0.7701], ["O", 0.6428, 0.8746, 0.6406], ["Si", 0.178, 0.4636, 0.8321], ["O", 0.4721, 0.995, 0.6421], ["Si", 0.4961, 0.3259, 0.6646], ["O", 0.0058, 0.5427, 0.642], ["Si", 0.9419, 0.7402, 0.7122], ["O", 0.2982, 0.9315, 0.6921], ["O", 0.6413, 0.3537, 0.6443], ["Si", 0.1282, 0.2568, 0.7887], ["O", 0.9725, 0.4722, 0.9628], ["O", 0.3414, 0.1304, 0.8719], ["O", 0.0287, 0.9104, 0.7018], ["O", 0.053, 0.7125, 0.7961], ["Si", 0.6553, 0.3682, 0.7661], ["O", 0.4961, 0.8614, 0.6926], ["O", 0.7145, 0.0475, 0.9167], ["O", 0.2437, 0.2954, 0.89], ["Ta", 0.0396, 0.6716, 0.9347], ["Si", 0.0765, 0.2511, 0.8827], ["O", 0.7709, 0.8542, 0.7669], ["Si", 0.9922, 0.0434, 0.8363], ["O", 0.5064, 0.19, 0.6841], ["N", 0.9816, 0.0842, 0.8708], ["O", 0.451, 0.8818, 0.8086], ["O", 0.2603, 0.4529, 0.7195], ["Si", 0.3326, 0.9899, 0.6586], ["O", 0.459, 0.6293, 0.7589], ["Ta", 0.314, 0.9501, 0.884], ["O", 0.491, 0.468, 0.9647], ["Si", 0.3297, 0.7971, 0.8335], ["O", 0.6341, 0.631, 0.9178], ["O", 0.351, 0.1824, 0.9642], ["N", 0.1789, 0.8375, 0.6439], ["O", 0.8624, 0.1941, 0.6458], ["O", 0.0922, 0.3868, 0.8621], ["Si", 0.267, 0.5455, 0.9422], ["O", 0.454, 0.4287, 0.6422], ["O", 0.2779, 0.735, 0.7325], ["O", 0.5232, 0.6695, 0.8695], ["Si", 0.7261, 0.7181, 0.6749], ["O", 0.9445, 0.7101, 0.7469], ["Si", 0.8406, 0.0181, 0.7807], ["O", 0.8865, 0.6289, 0.9068], ["O", 0.7721, 0.6567, 0.703], ["O", 0.0933, 0.3798, 0.802], ["O", 0.711, 0.8773, 0.9626], ["O", 0.6713, 0.3101, 0.7332], ["Ta", 0.602, 0.084, 0.8035], ["O", 0.1524, 0.8312, 0.9055], ["O", 0.0008, 0.3819, 0.6921], ["O", 0.8112, 0.4691, 0.7821], ["Si", 0.4932, 0.5448, 0.8455], ["O", 0.9979, 0.2549, 0.9159], ["N", 0.1691, 0.3871, 0.962], ["Si", 0.1266, 0.876, 0.8089], ["O", 0.4552, 0.0221, 0.9124], ["O", 0.012, 0.9037, 0.8259], ["Si", 0.9724, 0.9928, 0.6794], ["O", 0.5557, 0.6623, 0.6754], ["O", 0.8484, 0.0069, 0.8163], ["Si", 0.4913, 0.3258, 0.9505], ["O", 0.4804, 0.317, 0.9152], ["N", 0.5334, 0.2119, 0.7863], ["O", 0.0058, 0.0245, 0.9634], ["N", 0.4589, 0.0249, 0.739], ["O", 0.2188, 0.6398, 0.68], ["N", 0.378, 0.2085, 0.7375], ["Si", 0.3794, 0.095, 0.7645], ["O", 0.3355, 0.4771, 0.8309], ["O", 0.1436, 0.343, 0.6447], ["O", 0.2344, 0.8822, 0.8361]]}, "structure_after_r2scan": {"lattice_angstrom": [[9.228, 5.328, 0.0], [-9.228, 5.328, 0.0], [0.0, 0.0, 45.111]], "sites_fractional": [["Si", 0.9997, 0.5079, 0.6069], ["Si", 0.1659, 0.8318, 0.6067], ["Si", 0.9997, 0.9969, 0.6087], ["Si", 0.1609, 0.3352, 0.6085], ["Si", 0.3396, 0.6694, 0.6055], ["Si", 0.3303, 0.1634, 0.6059], ["Si", 0.4879, 0.4853, 0.6076], ["Si", 0.6608, 0.8385, 0.6061], ["Si", 0.4958, 0.9986, 0.6061], ["Si", 0.661, 0.3339, 0.6087], ["Si", 0.8225, 0.6676, 0.6094], ["Si", 0.8359, 0.17, 0.6092], ["C", 0.1694, 0.6677, 0.5928], ["C", 0.3295, 0.9993, 0.5923], ["C", 0.164, 0.1673, 0.595], ["C", 0.3287, 0.4963, 0.5937], ["C", 0.4984, 0.837, 0.591], ["C", 0.4966, 0.3276, 0.592], ["C", 0.6563, 0.6637, 0.595], ["C", 0.8349, 0.0019, 0.5946], ["C", 0.6669, 0.1678, 0.5956], ["C", 0.8279, 0.5019, 0.595], ["C", 0.9951, 0.8295, 0.5945], ["C", 0.997, 0.3372, 0.5939], ["Si", 0.1675, 0.6668, 0.5514], ["Si", 0.3326, 0.9997, 0.5511], ["Si", 0.1662, 0.1669, 0.5522], ["Si", 0.3322, 0.4988, 0.5518], ["Si", 0.4996, 0.8341, 0.5505], ["Si", 0.4996, 0.3321, 0.5511], ["Si", 0.6644, 0.6656, 0.5523], ["Si", 0.834, 0.0006, 0.5522], ["Si", 0.6673, 0.1672, 0.5525], ["Si", 0.8319, 0.5003, 0.5524], ["Si", 0.9985, 0.8321, 0.5522], ["Si", 0.9995, 0.3341, 0.552], ["C", 0.1667, 0.5, 0.5378], ["C", 0.3333, 0.8333, 0.5378], ["C", 0.1667, 1.0, 0.5378], ["C", 0.3333, 0.3333, 0.5378], ["C", 0.5, 0.6667, 0.5378], ["C", 0.5, 0.1667, 0.5378], ["C", 0.6667, 0.5, 0.5378], ["C", 0.8333, 0.8333, 0.5378], ["C", 0.6667, 1.0, 0.5378], ["C", 0.8333, 0.3333, 0.5378], ["C", 0.0, 0.6667, 0.5378], ["C", 0.0, 0.1667, 0.5378], ["Si", 0.1667, 0.5, 0.4959], ["Si", 0.3333, 0.8333, 0.4959], ["Si", 0.1667, 1.0, 0.4959], ["Si", 0.3333, 0.3333, 0.4959], ["Si", 0.5, 0.6667, 0.4959], ["Si", 0.5, 0.1667, 0.4959], ["Si", 0.6667, 0.5, 0.4959], ["Si", 0.8333, 0.8333, 0.4959], ["Si", 0.6667, 1.0, 0.4959], ["Si", 0.8333, 0.3333, 0.4959], ["Si", 0.0, 0.6667, 0.4959], ["Si", 0.0, 0.1667, 0.4959], ["C", 0.1667, 0.6667, 0.4819], ["C", 0.3333, 0.0, 0.4819], ["C", 0.1667, 0.1667, 0.4819], ["C", 0.3333, 0.5, 0.4819], ["C", 0.5, 0.8333, 0.4819], ["C", 0.5, 0.3333, 0.4819], ["C", 0.6667, 0.6667, 0.4819], ["C", 0.8333, 0.0, 0.4819], ["C", 0.6667, 0.1667, 0.4819], ["C", 0.8333, 0.5, 0.4819], ["C", 0.0, 0.8333, 0.4819], ["C", 0.0, 0.3333, 0.4819], ["Si", 0.1667, 0.6667, 0.44], ["Si", 0.3333, 0.0, 0.44], ["Si", 0.1667, 0.1667, 0.44], ["Si", 0.3333, 0.5, 0.44], ["Si", 0.5, 0.8333, 0.44], ["Si", 0.5, 0.3333, 0.44], ["Si", 0.6667, 0.6667, 0.44], ["Si", 0.8333, 0.0, 0.44], ["Si", 0.6667, 0.1667, 0.44], ["Si", 0.8333, 0.5, 0.44], ["Si", 0.0, 0.8333, 0.44], ["Si", 0.0, 0.3333, 0.44], ["C", 1.0, 0.5, 0.4262], ["C", 0.1667, 0.8333, 0.4262], ["C", 0.0, 0.0, 0.4262], ["C", 0.1667, 0.3333, 0.4262], ["C", 0.3333, 0.6667, 0.4262], ["C", 0.3333, 0.1667, 0.4262], ["C", 0.5, 0.5, 0.4262], ["C", 0.6667, 0.8333, 0.4262], ["C", 0.5, 1.0, 0.4262], ["C", 0.6667, 0.3333, 0.4262], ["C", 0.8333, 0.6667, 0.4262], ["C", 0.8333, 0.1667, 0.4262], ["Si", 1.0, 0.5, 0.3842], ["Si", 0.1667, 0.8333, 0.3842], ["Si", 0.0, 0.0, 0.3842], ["Si", 0.1667, 0.3333, 0.3842], ["Si", 0.3333, 0.6667, 0.3842], ["Si", 0.3333, 0.1667, 0.3842], ["Si", 0.5, 0.5, 0.3842], ["Si", 0.6667, 0.8333, 0.3842], ["Si", 0.5, 1.0, 0.3842], ["Si", 0.6667, 0.3333, 0.3842], ["Si", 0.8333, 0.6667, 0.3842], ["Si", 0.8333, 0.1667, 0.3842], ["C", 0.1667, 0.6667, 0.3702], ["C", 0.3333, 0.0, 0.3702], ["C", 0.1667, 0.1667, 0.3702], ["C", 0.3333, 0.5, 0.3702], ["C", 0.5, 0.8333, 0.3702], ["C", 0.5, 0.3333, 0.3702], ["C", 0.6667, 0.6667, 0.3702], ["C", 0.8333, 0.0, 0.3702], ["C", 0.6667, 0.1667, 0.3702], ["C", 0.8333, 0.5, 0.3702], ["C", 0.0, 0.8333, 0.3702], ["C", 0.0, 0.3333, 0.3702], ["H", 0.1667, 0.6667, 0.3465], ["H", 0.3333, 0.0, 0.3465], ["H", 0.1667, 0.1667, 0.3465], ["H", 0.3333, 0.5, 0.3465], ["H", 0.5, 0.8333, 0.3465], ["H", 0.5, 0.3333, 0.3465], ["H", 0.6667, 0.6667, 0.3465], ["H", 0.8333, 0.0, 0.3465], ["H", 0.6667, 0.1667, 0.3465], ["H", 0.8333, 0.5, 0.3465], ["H", 0.0, 0.8333, 0.3465], ["H", 0.0, 0.3333, 0.3465], ["Si", 0.9955, 0.494, 0.0027], ["Si", 0.1663, 0.8282, 0.0001], ["Si", 0.004, 0.0041, 0.0001], ["Si", 0.1705, 0.339, 0.0004], ["Si", 0.3369, 0.6661, 0.001], ["Si", 0.3349, 0.1655, 0.0008], ["Si", 0.5011, 0.4952, 0.0006], ["Si", 0.6767, 0.8407, 0.9988], ["Si", 0.5059, 0.9969, 0.9987], ["Si", 0.6646, 0.3316, 0.0002], ["Si", 0.8391, 0.6681, 0.9976], ["Si", 0.8409, 0.1699, 0.0001], ["C", 0.1672, 0.6631, 0.0142], ["C", 0.3358, 0.9966, 0.0122], ["C", 0.1702, 0.1698, 0.0135], ["C", 0.3384, 0.5014, 0.0144], ["C", 0.5045, 0.8325, 0.0134], ["C", 0.5008, 0.331, 0.0156], ["C", 0.6701, 0.6675, 0.0114], ["C", 0.8378, 0.0025, 0.0148], ["C", 0.6692, 0.1664, 0.0128], ["C", 0.8317, 0.4998, 0.0139], ["C", 0.003, 0.8348, 0.0132], ["C", 0.0031, 0.3341, 0.0157], ["Si", 0.1666, 0.6657, 0.056], ["Si", 0.3338, 0.9992, 0.0552], ["Si", 0.1671, 0.1675, 0.0556], ["Si", 0.3342, 0.5, 0.056], ["Si", 0.5013, 0.8333, 0.0555], ["Si", 0.5, 0.3329, 0.0564], ["Si", 0.6676, 0.6671, 0.0548], ["Si", 0.8339, 0.0004, 0.0559], ["Si", 0.667, 0.1664, 0.0553], ["Si", 0.8324, 0.5, 0.0558], ["Si", 0.0001, 0.8334, 0.0553], ["Si", 0.0004, 0.3332, 0.0565], ["C", 0.1667, 0.5, 0.0696], ["C", 0.3333, 0.8333, 0.0696], ["C", 0.1667, 1.0, 0.0696], ["C", 0.3333, 0.3333, 0.0696], ["C", 0.5, 0.6667, 0.0696], ["C", 0.5, 0.1667, 0.0696], ["C", 0.6667, 0.5, 0.0696], ["C", 0.8333, 0.8333, 0.0696], ["C", 0.6667, 1.0, 0.0696], ["C", 0.8333, 0.3333, 0.0696], ["C", 0.0, 0.6667, 0.0696], ["C", 0.0, 0.1667, 0.0696], ["Si", 0.1667, 0.5, 0.1116], ["Si", 0.3333, 0.8333, 0.1116], ["Si", 0.1667, 1.0, 0.1116], ["Si", 0.3333, 0.3333, 0.1116], ["Si", 0.5, 0.6667, 0.1116], ["Si", 0.5, 0.1667, 0.1116], ["Si", 0.6667, 0.5, 0.1116], ["Si", 0.8333, 0.8333, 0.1116], ["Si", 0.6667, 1.0, 0.1116], ["Si", 0.8333, 0.3333, 0.1116], ["Si", 0.0, 0.6667, 0.1116], ["Si", 0.0, 0.1667, 0.1116], ["C", 0.1667, 0.6667, 0.1256], ["C", 0.3333, 0.0, 0.1256], ["C", 0.1667, 0.1667, 0.1256], ["C", 0.3333, 0.5, 0.1256], ["C", 0.5, 0.8333, 0.1256], ["C", 0.5, 0.3333, 0.1256], ["C", 0.6667, 0.6667, 0.1256], ["C", 0.8333, 0.0, 0.1256], ["C", 0.6667, 0.1667, 0.1256], ["C", 0.8333, 0.5, 0.1256], ["C", 0.0, 0.8333, 0.1256], ["C", 0.0, 0.3333, 0.1256], ["Si", 0.1667, 0.6667, 0.1675], ["Si", 0.3333, 0.0, 0.1675], ["Si", 0.1667, 0.1667, 0.1675], ["Si", 0.3333, 0.5, 0.1675], ["Si", 0.5, 0.8333, 0.1675], ["Si", 0.5, 0.3333, 0.1675], ["Si", 0.6667, 0.6667, 0.1675], ["Si", 0.8333, 0.0, 0.1675], ["Si", 0.6667, 0.1667, 0.1675], ["Si", 0.8333, 0.5, 0.1675], ["Si", 0.0, 0.8333, 0.1675], ["Si", 0.0, 0.3333, 0.1675], ["C", 1.0, 0.5, 0.1813], ["C", 0.1667, 0.8333, 0.1813], ["C", 0.0, 0.0, 0.1813], ["C", 0.1667, 0.3333, 0.1813], ["C", 0.3333, 0.6667, 0.1813], ["C", 0.3333, 0.1667, 0.1813], ["C", 0.5, 0.5, 0.1813], ["C", 0.6667, 0.8333, 0.1813], ["C", 0.5, 1.0, 0.1813], ["C", 0.6667, 0.3333, 0.1813], ["C", 0.8333, 0.6667, 0.1813], ["C", 0.8333, 0.1667, 0.1813], ["Si", 1.0, 0.5, 0.2233], ["Si", 0.1667, 0.8333, 0.2233], ["Si", 0.0, 0.0, 0.2233], ["Si", 0.1667, 0.3333, 0.2233], ["Si", 0.3333, 0.6667, 0.2233], ["Si", 0.3333, 0.1667, 0.2233], ["Si", 0.5, 0.5, 0.2233], ["Si", 0.6667, 0.8333, 0.2233], ["Si", 0.5, 1.0, 0.2233], ["Si", 0.6667, 0.3333, 0.2233], ["Si", 0.8333, 0.6667, 0.2233], ["Si", 0.8333, 0.1667, 0.2233], ["C", 0.1667, 0.6667, 0.2372], ["C", 0.3333, 0.0, 0.2372], ["C", 0.1667, 0.1667, 0.2372], ["C", 0.3333, 0.5, 0.2372], ["C", 0.5, 0.8333, 0.2372], ["C", 0.5, 0.3333, 0.2372], ["C", 0.6667, 0.6667, 0.2372], ["C", 0.8333, 0.0, 0.2372], ["C", 0.6667, 0.1667, 0.2372], ["C", 0.8333, 0.5, 0.2372], ["C", 0.0, 0.8333, 0.2372], ["C", 0.0, 0.3333, 0.2372], ["H", 0.1667, 0.6667, 0.261], ["H", 0.3333, 0.0, 0.261], ["H", 0.1667, 0.1667, 0.261], ["H", 0.3333, 0.5, 0.261], ["H", 0.5, 0.8333, 0.261], ["H", 0.5, 0.3333, 0.261], ["H", 0.6667, 0.6667, 0.261], ["H", 0.8333, 0.0, 0.261], ["H", 0.6667, 0.1667, 0.261], ["H", 0.8333, 0.5, 0.261], ["H", 0.0, 0.8333, 0.261], ["H", 0.0, 0.3333, 0.261], ["O", 0.5062, 0.7884, 0.918], ["Ta", 0.3994, 0.3849, 0.7352], ["Si", 0.0031, 0.2619, 0.6675], ["Ta", 0.8654, 0.0173, 0.9358], ["Si", 0.3844, 0.8587, 0.7155], ["O", 0.9954, 0.1116, 0.7664], ["O", 0.638, 0.3283, 0.9638], ["O", 0.3776, 0.6828, 0.6406], ["O", 0.0175, 0.6531, 0.6941], ["O", 0.8658, 0.8574, 0.9169], ["O", 0.1108, 0.5041, 0.9247], ["O", 0.4732, 0.3753, 0.6952], ["O", 0.3607, 0.5208, 0.9162], ["O", 0.5021, 0.3885, 0.861], ["O", 0.152, 0.7937, 0.964], ["Ta", 0.6174, 0.6344, 0.7756], ["O", 0.7999, 0.6769, 0.6457], ["N", 0.5918, 0.4606, 0.7578], ["Si", 0.5132, 0.6526, 0.9047], ["O", 0.7249, 0.0449, 0.7734], ["O", 0.0342, 0.4977, 0.7503], ["O", 0.3961, 0.819, 0.8661], ["O", 0.2352, 0.9629, 0.783], ["Si", 0.0076, 0.3318, 0.9462], ["Si", 0.1152, 0.6777, 0.6642], ["O", 0.3424, 0.1481, 0.6445], ["O", 0.0194, 0.1451, 0.6884], ["O", 0.6787, 0.1243, 0.8341], ["O", 0.8003, 0.8781, 0.6825], ["Si", 0.3916, 0.2682, 0.8847], ["Si", 0.5112, 0.7658, 0.6638], ["O", 0.5986, 0.5962, 0.8169], ["O", 0.215, 0.6023, 0.8301], ["Si", 0.9643, 0.5781, 0.7681], ["O", 0.1359, 0.1445, 0.816], ["N", 0.8617, 0.6652, 0.9596], ["Ta", 0.1491, 0.5202, 0.7157], ["N", 0.8716, 0.1848, 0.963], ["Si", 0.5534, 0.95, 0.9297], ["O", 0.0145, 0.991, 0.6447], ["Si", 0.8013, 0.6894, 0.9262], ["O", 0.3359, 0.6616, 0.9642], ["Si", 0.506, 0.1648, 0.7187], ["O", 0.5185, 0.982, 0.9628], ["O", 0.2721, 0.3121, 0.7691], ["O", 0.6458, 0.8637, 0.6412], ["Si", 0.1745, 0.4345, 0.832], ["O", 0.4759, 0.99, 0.6422], ["Si", 0.4877, 0.3127, 0.6625], ["O", 0.0099, 0.5437, 0.6422], ["Si", 0.9439, 0.7292, 0.7123], ["O", 0.2938, 0.9048, 0.6927], ["O", 0.6367, 0.3398, 0.6447], ["Si", 0.125, 0.231, 0.7876], ["O", 0.9734, 0.4728, 0.9655], ["O", 0.34, 0.1048, 0.8725], ["O", 0.0287, 0.9006, 0.7024], ["O", 0.0543, 0.6843, 0.7954], ["Si", 0.6535, 0.3426, 0.7647], ["O", 0.5001, 0.8485, 0.6929], ["O", 0.7149, 0.0386, 0.9171], ["O", 0.2469, 0.2744, 0.89], ["Ta", 0.0276, 0.6472, 0.9372], ["Si", 0.0787, 0.2237, 0.8819], ["O", 0.7731, 0.826, 0.7658], ["Si", 0.9941, 0.0169, 0.8346], ["O", 0.4845, 0.156, 0.6828], ["N", 0.9875, 0.0591, 0.869], ["O", 0.4461, 0.8499, 0.8074], ["O", 0.2578, 0.43, 0.7179], ["Si", 0.345, 0.9911, 0.6611], ["O", 0.4574, 0.6021, 0.7568], ["Ta", 0.3098, 0.9207, 0.8836], ["O", 0.4872, 0.4618, 0.9645], ["Si", 0.3288, 0.7696, 0.8332], ["O", 0.6336, 0.6179, 0.9176], ["O", 0.3503, 0.1778, 0.9645], ["N", 0.1873, 0.839, 0.6447], ["O", 0.8605, 0.1847, 0.6456], ["O", 0.0885, 0.3587, 0.8621], ["Si", 0.2629, 0.5224, 0.9425], ["O", 0.455, 0.4257, 0.6419], ["O", 0.2817, 0.7128, 0.7332], ["O", 0.5189, 0.6441, 0.8688], ["Si", 0.727, 0.7063, 0.6752], ["O", 0.9471, 0.6929, 0.7468], ["Si", 0.8394, 0.9898, 0.7793], ["O", 0.8838, 0.6155, 0.9081], ["O", 0.7736, 0.6449, 0.7034], ["O", 0.0886, 0.3507, 0.8021], ["O", 0.7083, 0.8741, 0.963], ["O", 0.6656, 0.2866, 0.7311], ["Ta", 0.5953, 0.052, 0.8009], ["O", 0.159, 0.7873, 0.9063], ["O", 0.9971, 0.3699, 0.6915], ["O", 0.8103, 0.4453, 0.7803], ["Si", 0.4902, 0.5179, 0.845], ["O", 0.0023, 0.2244, 0.9155], ["N", 0.1691, 0.3704, 0.9628], ["Si", 0.1263, 0.8478, 0.808], ["O", 0.4525, 0.9996, 0.9114], ["O", 0.011, 0.8751, 0.8248], ["Si", 0.9715, 0.9821, 0.6796], ["O", 0.5565, 0.6502, 0.6762], ["O", 0.8498, 0.9808, 0.8148], ["Si", 0.4905, 0.3199, 0.9506], ["O", 0.4824, 0.3031, 0.9153], ["N", 0.5329, 0.1885, 0.7852], ["O", 0.0027, 0.0152, 0.9642], ["N", 0.4563, 0.004, 0.7387], ["O", 0.2199, 0.6273, 0.6798], ["N", 0.3734, 0.186, 0.7371], ["Si", 0.3769, 0.0733, 0.7638], ["O", 0.3305, 0.4442, 0.8312], ["O", 0.1426, 0.3338, 0.6448], ["O", 0.2329, 0.8541, 0.8355]]}, "definitions": "The barrier for holes is the channel's valence edge less the insulator's, and that for electrons is the insulator's conduction edge less the channel's. By our own rule, the glass's valence edge passes over one filled level for every 20 anions, which in oxides usually puts it 0.2 to 0.7 eV under the highest, and with nitrogen can put it further. Its conduction edge passes over up to as many empty levels that are spread over fewer than ten atoms.", "run_times": ["r²SCAN and HSE06 on the channel's crystal (8 atoms): 8 s on 16 vCPUs (Intel Xeon).", "melt, quench and vibrations of the glass with PET-MAD, 6 runs (120 atoms): 2,368 to 2,620 s each on 4 vCPUs (AMD EPYC).", "r²SCAN relaxation of the glass in the DFT code, 6 runs (120 atoms): 159 to 442 s each on 16 vCPUs (AMD EPYC, Intel Xeon).", "levels of the glass in the DFT code, once with HSE06 and twice with dielectric-dependent PBE0, 6 runs (120 atoms): 275 to 693 s each on 16 vCPUs (AMD EPYC, Intel Xeon).", "melt and quench of the insulator on the channel with PET-MAD, 10 runs (284 atoms): 1,143 to 1,599 s each on 16 vCPUs (AMD EPYC).", "r²SCAN relaxation of the stack in the DFT code, 10 runs (380 atoms): 215 to 979 s each on 16 vCPUs (Intel Xeon)."]}